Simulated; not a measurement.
{"material": "amorphous SiO₂/largely crystalline HfO₂ with an oxide layer of 50% Mg and 50% Tm, at 3.6×10¹⁴ cations/cm²", "family": "thinner and thicker dipole layers between amorphous silica and largely crystalline hafnia", "design": {"dopant": "Mg", "codopant": "Tm", "share": 50, "cations": 4}, "added_cations_1e14_per_cm2": {"Mg": 1.81, "Tm": 1.81}, "method": "Learned potentials made this structure. NEP89 quenched the two films, and PET-MAD relaxed them, and then, with every mass set to 25 u, melted the middle of the stack at 5000 K, held it at 3200 K for 4.5 ps, cooled it to 1400 K in 9 ps and then to 100 K, and relaxed it. r²SCAN in our DFT code at 500 eV (PAW, Γ point, dipole correction) then relaxed it for up to 12 steps, towards 0.12 eV/Å. Atoms tagged 0 stayed where the potentials put them, and those tagged 2 moved as one body. The undoped stacks' and crystalline oxides' values were calculated beforehand in our DFT code, with the same PAW files. A threshold shift is the vacuum step of a blank, which is the same stack with a layer of HfO₂, less this stack's. The learned potential is poor for open 4f shells, so it melted Lu in place of Tm, and only the DFT relaxation tells the two apart. There Tm is trivalent, with its 4f electrons held in the core, so their levels are left out of the gap. The blank's layer has as many cations as this one. What HSE06 adds to the blank is taken from a blank with eight. No cell was tested for whether bonds still join the silica to the hafnia.", "check_against_measurements": "At this dose the method failed its check. With La, Al and Y, mean shifts from the blank were 0.165 V off, where predicting no shift gives 0.166, though the three came out in the measured order. From the stack with no layer, which wasn't the check's zero, they were 0.05 V off. The measured values were interpolated or scaled from other doses, and the other elements and quantities are unchecked at this one. Measured with Mg alone, in other stacks: −0.2 V (Ritzenthaler et al., ICICDT 2015) and −0.5 V (Sato et al., VLSI Symposium 2008), both at unknown doses. No measured shift was compared for Tm.", "limits": "There is no silicon channel, gate metal or fixed charge, and the layer was put at the interface by hand. The potentials have no explicit long-range electrostatics. PET-MAD's energies favour large dipoles more than r²SCAN's do, so it probably exaggerates differences between layers. The slab's free faces can set its gap. The melt's height is fixed by an assumed volume for each oxide, which the added thickness mostly repeats.", "note": "This is one small glass. Its step scatters from glass to glass by 0.6 to 1.2 V, depending on the layer, so only the mean of many is a prediction. A state's shares are as our DFT code divides it among the atoms, and another division would give other shares.", "caution": "Some of these results are doubtful; see the notes after them.", "zero_of_the_shifts": "The blank only adds HfO₂ to HfO₂, which should shift nothing, yet its vacuum step lies 0.21 ± 0.05 V from that of the stack with no layer, for an unknown cause. So the zero of these shifts is unsure by about that much, and those from the blank were mostly more negative than the measured ones.", "threshold_shift_of_all_cells_V": {"mean": -0.26, "standard_error": 0.084, "cells": 127, "mean_from_the_stack_with_no_layer": -0.047}, "r2SCAN": {"vacuum_step_hafnia_less_silica_eV": -1.002, "slab_gap_eV": 4.348, "highest_filled_state_shares": {"O": 0.95, "Si": 0.0, "Hf": 0.05, "Mg": 0.0, "Tm": 0.0}, "lowest_empty_state_shares": {"O": 0.39, "Si": 0.0, "Hf": 0.61, "Mg": 0.0, "Tm": 0.0}, "threshold_shift_V": -0.341, "largest_force_left_eV_per_angstrom": 0.086, "dopants": {"Mg": {"effective_coordination_number": 3.94, "oxygen_bond_angstrom": 2.001, "share_of_its_oxygens_on_Si": 0.5, "share_of_its_oxygens_on_Hf": 0.88}, "Tm": {"effective_coordination_number": 3.9, "oxygen_bond_angstrom": 2.112, "share_of_its_oxygens_on_Si": 1.0, "share_of_its_oxygens_on_Hf": 0.5}}, "Si_O_Si_bridges": 39, "oxygens_on_one_Si": 18, "O_O_bonds": 0}, "structure_from_the_learned_potentials": {"cell_angstrom": [10.5, 10.5, 28.0], "elements": "O O O O O Si Si O Si Si Si O Si Si O O O Si O Si Si O O Si Si Si O O O O O Si O O O O O O O O Si O O O Si O O O O O O O O Si O O O Si Si O Si Si Si O Si O Si O O O O O Hf O O O Hf O Hf O O O O O O O Hf O O O Hf Hf O O O O Hf O O O O O O Hf Hf O Hf O Hf O O Hf O O Hf Hf O O Hf O Hf O Hf O Hf O Hf O O Hf O Hf O O Hf O O O O O O O Hf Hf Mg O Tm Mg O O Tm O O", "tags": "101011000000111100101101001100010011001110100001010111001011010010110110211222221212112212212221212111111112222111222112211211122212121221211211111111111", "positions_angstrom": [[10.166, 8.333, 13.233], [6.463, 9.793, 5.467], [7.371, 7.993, 12.189], [7.145, 3.904, 5.848], [4.055, 4.18, 12.647], [9.447, 0.823, 9.272], [5.062, 9.721, 6.305], [4.737, 3.018, 6.391], [2.286, 0.317, 6.384], [1.471, 7.931, 7.653], [6.609, 5.971, 8.74], [3.157, 4.156, 8.121], [1.276, 8.44, 13.219], [7.74, 9.78, 15.858], [1.347, 8.302, 9.236], [1.679, 8.873, 11.689], [5.326, 6.929, 8.365], [5.747, 4.28, 6.582], [1.834, 9.686, 14.128], [3.699, 2.698, 7.58], [1.396, 9.566, 10.247], [4.216, 1.665, 11.466], [3.79, 0.089, 5.748], [4.297, 2.617, 12.797], [8.681, 3.822, 6.416], [6.807, 9.943, 8.734], [10.295, 10.202, 10.227], [5.807, 2.193, 13.397], [4.597, 8.189, 6.195], [6.177, 4.528, 8.133], [0.676, 4.201, 8.76], [3.428, 1.61, 10.057], [8.748, 3.639, 8.035], [8.982, 10.395, 5.528], [6.183, 10.316, 15.998], [6.783, 6.248, 10.307], [1.889, 9.407, 7.096], [8.011, 6.479, 8.019], [9.78, 2.232, 9.957], [7.825, 0.594, 9.318], [2.156, 4.247, 9.408], [4.516, 2.015, 8.799], [10.076, 3.649, 13.066], [9.978, 0.842, 7.744], [9.97, 1.032, 6.128], [5.452, 10.163, 7.844], [8.366, 7.775, 5.705], [2.33, 2.796, 10.15], [2.732, 6.909, 7.401], [0.719, 1.493, 15.126], [0.962, 0.732, 5.52], [2.44, 0.447, 16.482], [2.547, 0.199, 9.935], [1.286, 10.464, 15.449], [9.45, 2.54, 5.768], [2.49, 1.681, 7.258], [3.47, 1.953, 14.041], [7.912, 9.303, 6.046], [6.291, 7.664, 11.038], [6.475, 8.975, 9.998], [9.066, 6.73, 6.759], [8.985, 4.474, 12.187], [4.341, 6.862, 7.056], [4.889, 5.607, 6.151], [7.408, 2.188, 12.949], [9.337, 5.275, 6.078], [9.74, 3.737, 9.338], [7.615, 3.583, 12.156], [0.046, 7.358, 7.09], [2.415, 5.474, 10.366], [9.368, 4.691, 10.603], [7.828, 9.237, 7.679], [9.597, 9.402, 20.993], [8.047, 9.255, 14.358], [3.574, 7.167, 16.229], [0.21, 0.653, 20.714], [6.928, 7.652, 22.084], [5.777, 2.402, 22.523], [4.338, 2.401, 21.004], [2.969, 9.394, 22.466], [9.422, 9.229, 18.839], [0.525, 5.903, 22.529], [8.944, 3.899, 16.481], [5.778, 5.906, 22.523], [6.043, 4.54, 17.631], [2.234, 2.888, 17.797], [6.929, 4.153, 22.089], [2.968, 5.897, 22.477], [2.016, 7.005, 13.658], [0.21, 4.151, 20.717], [9.594, 2.403, 20.996], [3.256, 7.737, 18.212], [2.932, 0.651, 20.518], [5.457, 4.151, 20.708], [2.969, 2.393, 22.482], [6.918, 9.87, 18.549], [9.596, 5.903, 20.992], [3.632, 4.6, 16.245], [0.525, 2.4, 22.533], [8.681, 0.437, 16.469], [4.473, 2.204, 19.001], [5.714, 7.405, 17.784], [6.858, 6.396, 15.181], [2.599, 2.555, 15.866], [1.81, 6.016, 15.654], [1.475, 6.599, 17.566], [0.018, 8.077, 17.444], [5.459, 7.649, 20.698], [4.34, 5.899, 21.003], [2.935, 7.639, 20.518], [8.216, 2.406, 22.461], [7.469, 7.886, 18.52], [1.254, 4.115, 15.31], [9.427, 2.479, 18.885], [1.677, 7.648, 22.103], [1.676, 4.148, 22.109], [8.185, 4.152, 20.504], [8.601, 6.075, 18.531], [5.382, 6.019, 16.4], [8.185, 0.657, 20.504], [6.926, 0.653, 22.087], [3.91, 5.882, 18.875], [5.46, 0.737, 17.937], [8.216, 9.403, 22.454], [3.852, 3.94, 18.243], [10.312, 6.778, 15.62], [9.867, 3.035, 14.942], [2.933, 4.14, 20.525], [0.526, 9.4, 22.53], [4.342, 9.399, 20.995], [7.019, 2.016, 18.158], [1.678, 0.649, 22.105], [4.151, 9.642, 18.707], [0.213, 7.653, 20.709], [8.01, 4.024, 18.174], [5.777, 9.402, 22.517], [8.217, 5.906, 22.456], [1.622, 8.972, 18.329], [8.187, 7.65, 20.502], [8.183, 2.154, 14.363], [8.232, 8.338, 16.643], [5.455, 0.653, 20.702], [8.609, 7.15, 14.466], [8.562, 0.728, 18.417], [5.176, 1.108, 14.911], [8.806, 5.825, 13.052], [8.64, 9.57, 12.255], [2.402, 0.315, 18.542], [4.556, 1.952, 16.517], [4.808, 7.424, 11.569], [3.377, 6.059, 12.048], [0.255, 9.436, 16.093], [7.729, 0.873, 12.13]]}, "structure_after_r2SCAN": {"cell_angstrom": [10.5, 10.5, 28.0], "elements": "O O O O O Si Si O Si Si Si O Si Si O O O Si O Si Si O O Si Si Si O O O O O Si O O O O O O O O Si O O O Si O O O O O O O O Si O O O Si Si O Si Si Si O Si O Si O O O O O Hf O O O Hf O Hf O O O O O O O Hf O O O Hf Hf O O O O Hf O O O O O O Hf Hf O Hf O Hf O O Hf O O Hf Hf O O Hf O Hf O Hf O Hf O Hf O O Hf O Hf O O Hf O O O O O O O Hf Hf Mg O Tm Mg O O Tm O O", "tags": "101011000000111100101101001100010011001110100001010111001011010010110110211222221212112212212221212111111112222111222112211211122212121221211211111111111", "positions_angstrom": [[10.082, 8.535, 13.026], [6.463, 9.793, 5.467], [7.373, 7.943, 12.248], [7.145, 3.904, 5.848], [3.995, 4.28, 12.426], [9.429, 0.882, 9.258], [5.062, 9.721, 6.305], [4.737, 3.018, 6.391], [2.286, 0.317, 6.384], [1.471, 7.931, 7.653], [6.609, 5.971, 8.74], [3.157, 4.156, 8.121], [1.189, 8.6, 13.119], [7.646, 9.976, 15.654], [1.303, 8.33, 9.219], [1.723, 8.954, 11.614], [5.326, 6.929, 8.365], [5.747, 4.28, 6.582], [1.746, 9.849, 14.012], [3.699, 2.698, 7.58], [1.367, 9.619, 10.189], [4.206, 1.659, 11.415], [3.79, 0.089, 5.748], [4.246, 2.73, 12.655], [8.681, 3.822, 6.416], [6.807, 9.943, 8.734], [10.272, 10.254, 10.196], [5.755, 2.389, 13.273], [4.597, 8.189, 6.195], [6.177, 4.528, 8.133], [0.676, 4.201, 8.76], [3.405, 1.628, 10.026], [8.748, 3.639, 8.035], [8.982, 10.395, 5.528], [6.086, 10.501, 15.822], [6.788, 6.254, 10.306], [1.889, 9.407, 7.096], [8.011, 6.479, 8.019], [9.756, 2.282, 9.96], [7.812, 0.622, 9.286], [2.152, 4.27, 9.391], [4.516, 2.015, 8.799], [10.069, 3.682, 12.853], [9.978, 0.842, 7.744], [9.97, 1.032, 6.128], [5.452, 10.163, 7.844], [8.366, 7.775, 5.705], [2.334, 2.834, 10.153], [2.732, 6.909, 7.401], [0.649, 1.672, 14.977], [0.962, 0.732, 5.52], [2.39, 0.647, 16.328], [2.504, 0.244, 9.842], [1.215, 10.652, 15.325], [9.45, 2.54, 5.768], [2.49, 1.681, 7.258], [3.402, 2.1, 13.892], [7.912, 9.303, 6.046], [6.319, 7.646, 11.062], [6.617, 8.998, 10.063], [9.066, 6.73, 6.759], [8.973, 4.582, 12.075], [4.341, 6.862, 7.056], [4.889, 5.607, 6.151], [7.347, 2.37, 12.819], [9.337, 5.275, 6.078], [9.735, 3.779, 9.323], [7.567, 3.753, 12.01], [0.046, 7.358, 7.09], [2.383, 5.557, 10.272], [9.347, 4.82, 10.496], [7.828, 9.237, 7.679], [9.472, 9.568, 20.794], [7.96, 9.489, 14.149], [3.47, 7.354, 16.042], [0.085, 0.818, 20.514], [6.804, 7.818, 21.885], [5.652, 2.568, 22.324], [4.213, 2.566, 20.804], [2.844, 9.56, 22.266], [9.305, 9.4, 18.64], [0.4, 6.068, 22.33], [8.89, 4.1, 16.3], [5.653, 6.071, 22.324], [5.988, 4.731, 17.401], [2.156, 3.161, 17.575], [6.805, 4.319, 21.89], [2.843, 6.063, 22.278], [1.912, 7.168, 13.558], [0.086, 4.316, 20.517], [9.47, 2.568, 20.796], [3.162, 7.888, 18.026], [2.807, 0.816, 20.319], [5.333, 4.316, 20.508], [2.844, 2.559, 22.283], [6.821, 10.042, 18.36], [9.471, 6.068, 20.793], [3.577, 4.793, 16.001], [0.401, 2.566, 22.334], [8.569, 0.636, 16.28], [4.323, 2.331, 18.81], [5.632, 7.583, 17.567], [6.744, 6.587, 14.95], [2.515, 2.771, 15.68], [1.701, 6.199, 15.509], [1.388, 6.761, 17.414], [-0.07, 8.241, 17.274], [5.334, 7.814, 20.498], [4.216, 6.064, 20.803], [2.81, 7.804, 20.318], [8.092, 2.572, 22.262], [7.377, 8.072, 18.311], [1.166, 4.308, 15.097], [9.337, 2.648, 18.682], [1.553, 7.814, 21.903], [1.551, 4.313, 21.91], [8.06, 4.318, 20.305], [8.552, 6.265, 18.337], [5.287, 6.21, 16.183], [8.06, 0.822, 20.305], [6.801, 0.819, 21.887], [3.843, 6.033, 18.661], [5.37, 0.913, 17.773], [8.092, 9.569, 22.254], [3.846, 4.101, 18.0], [10.245, 7.024, 15.443], [9.82, 3.21, 14.773], [2.808, 4.306, 20.326], [0.402, 9.566, 22.331], [4.217, 9.564, 20.796], [6.918, 2.193, 17.987], [1.553, 0.814, 21.905], [4.059, 9.801, 18.523], [0.088, 7.819, 20.509], [7.945, 4.21, 17.972], [5.653, 9.568, 22.317], [8.092, 6.072, 22.257], [1.536, 9.139, 18.147], [8.063, 7.816, 20.302], [8.116, 2.364, 14.227], [8.12, 8.526, 16.42], [5.331, 0.818, 20.502], [8.485, 7.347, 14.249], [8.468, 0.903, 18.225], [5.101, 1.319, 14.785], [8.861, 5.888, 13.005], [8.501, 9.701, 12.026], [2.335, 0.449, 18.367], [4.488, 2.209, 16.364], [4.809, 7.506, 11.523], [3.28, 6.197, 11.976], [0.153, 9.67, 15.976], [7.658, 1.048, 12.001]]}, "notes_on_the_results": {"known_limit": "Where our DFT code holds a lanthanide's 4f shell in the core, it uses pslibrary's PAW files with an added f projector. That projector was set by agreement with VASP, so a repeat in VASP isn't wholly independent. "}, "run_times": ["melt and quench of 2 cells with the learned potential PET-MAD, 64 runs (153 atoms): 1,889 to 3,567 s each on 4 vCPUs (AMD EPYC, Intel Xeon).", "r²SCAN relaxation in our DFT code, 128 runs (153 atoms): 100 to 646 s each on 16 vCPUs (AMD EPYC, Intel Xeon).", "HSE06 single point in our DFT code, 4 runs (153 atoms): 414 to 759 s each on 16 vCPUs (AMD EPYC)."]}